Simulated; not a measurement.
{"formula": "Rb3CmF8", "space_group": "I4/mmm", "property": "electric field gradients and quadrupole couplings", "method": {"name": "r²SCAN", "program": "dft", "known_error": "In our tests on 74 crystals, none a known magnet or with a U, 83 quadrupole couplings lay typically 10% from the measured ones, but small ones can be far off, and in four salts with nearly degenerate d orbitals Fe's Mössbauer splittings were mostly 1.6 to 3 times too large."}, "notes": ["The gradients are for atoms at rest. Vzz is the tensor's principal value of largest size. A coupling is the size of eQVzz/h, for the isotope's tabulated quadrupole moment Q (Stone, IAEA, INDC(NDS)-0833, 2021). A site's number counts its element's sites in the structure's order.", "Spin–orbit coupling is left out, which can move the gradients at and beside Cm. In our tests it moved some heavy elements' by next to nothing, and Bi's in Bi₂Se₃ by over half.", "The remaining notes are on the crystal's structure and ground state.", "Nearly all the compounds of Cm from which the hull is built are copies of like elements' compounds, so a missing competing phase is likelier than usual.", "A partly filled 5f shell has several states in r²SCAN, and a calculation can end in one that is up to 0.1 eV per atom above the lowest, with another gap and another ranking of the magnetic orders.", "The ground state's moments on curium are the spins alone, without the orbital moments that spin–orbit coupling brings. The real moments on curium, and their order, may be quite different, or they may vanish.", "r²SCAN puts the filled 5f levels of curium too high and the empty ones too low, so the real gap may be much wider than r²SCAN's, as it was by 1.5 to 2 eV in our tests of three dioxides.", "r²SCAN can choose the wrong magnetic order, or give one to a crystal that really has none."], "caution": "Some of these results are doubtful; see the notes after them.", "structure": {"cell": {"a": 6.138, "c": 12.188}, "sites": [["Rb", "2a", 0, 0, 0], ["Rb", "4d", 0, 0.5, 0.25], ["Cm", "2b", 0, 0, 0.5], ["F", "16m", 0.206, 0.206, 0.3948]], "relaxed_in": "r²SCAN", "starting_structure": "a guess, made by putting other elements into another crystal's structure, with its cell estimated from like compounds, by learned potentials and a fit to DFT's volumes"}, "values": {"sites": {"Rb1": {"Vzz_1e21_V_per_m2": 6.42, "asymmetry": 0.61, "Vzz_axis": "along c", "isotope": "87Rb", "quadrupole_coupling_size_MHz": 20.7, "highest_NQR_line_MHz": 11.0}, "Rb2": {"Vzz_1e21_V_per_m2": -3.0, "asymmetry": 0.69, "Vzz_axis": "along c", "isotope": "87Rb", "quadrupole_coupling_size_MHz": 9.69, "highest_NQR_line_MHz": 5.21}, "Cm": {"Vzz_1e21_V_per_m2": null}, "F": {"Vzz_1e21_V_per_m2": 12.7, "asymmetry": 0.1}}}, "ground_state": {"method": "r²SCAN", "program": "dft", "energy_above_hull_meV_per_atom": 2, "magnetic_order": "ferromagnetic", "kind_of_order_is_decided_in_this_method": false}, "notes_on_the_results": {"notes": ["In 10²¹ V/m², Vzz comes out as −25.1 (asymmetry 0.84) at Cm. That isn't given as a value, since the f shell may be partly filled, and this calculation can't be relied on for which of its orbitals are filled.", "The gradients are those of the magnetic state, whose order, uneven filling of the orbitals or slight distortion can give a site a gradient or an asymmetry that the structure's symmetry forbids. Where it makes a site's atoms differ, the largest is given. Vzz runs from +7.4 to +12.7 at F. An NQR line leaves out the hyperfine field of that order, which would split it.", "Where the asymmetry is near 1, Vzz's sign and axis say little.", "The remaining notes are on the crystal's structure and ground state.", "The magnetic order is undecided, since the lowest states are too close to rank with confidence.", "A distortion to a lower symmetry strains the crystal by up to 0.5% and shifts atoms by up to 0.03 Å, which is averaged out in the structure that is given."]}, "run_times": {"this_property": ["r²SCAN single point with electric field gradients (12 atoms, 180 k-points, spin-polarised): 21 s on 16 vCPUs (Intel Xeon)."]}}